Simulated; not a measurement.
{"formula": "CuInW2O8", "space_group": "C2/c", "property": "refractive index and optical absorption", "method": {"name": "r²SCAN by independent particles, moved to HSE06's gap, without excitons, local fields, phonons or spin–orbit coupling", "program": "dft", "known_error": "In our tests on 54 crystals with direct gaps over 1.2 eV, it missed the refractive index measured below the gap by 3% on average, while Abbe numbers were about a quarter too high, and absorption near the edge was often only half the measured."}, "notes": ["The onsets share the error of HSE06's gap. In our tests on nine compounds of Cu with an early transition metal, HSE06 was usually too wide, by 0.3 eV on average, and in two such oxides of Ag it was within 0.25.", "Coordinates of k are in the reciprocal axes of the conventional cell.", "The remaining notes are on the crystal's structure and ground state.", "r²SCAN puts Cu's and Ag's filled d levels too high, so such a compound's gap is typically 0.8 to 1.5 eV too narrow, and can close."], "caution": "Some of these results are doubtful; see the notes after them.", "structure": {"cell": {"a": 9.583, "b": 11.667, "c": 4.97, "beta": 91.46}, "sites": [["Cu", "4e", 0, 0.1554, 0.25], ["In", "4e", 0, 0.6619, 0.25], ["W", "8f", 0.2412, 0.0883, 0.7474], ["O", "8f", 0.1187, 0.1877, 0.5963], ["O", "8f", 0.1292, 0.3178, 0.1024], ["O", "8f", 0.1454, 0.4474, 0.5618], ["O", "8f", 0.1419, 0.0502, 0.0563]], "relaxed_in": "r²SCAN", "starting_structure": "a measured one from the Crystallography Open Database"}, "values": {"refractive_index_at_long_wavelengths": 2.61, "electronic_permittivity": 6.82, "refractive_index_at_589_nm": 2.96, "refractive_index_at_589_nm_by_polarisation": {"along b": 2.57, "nearly perpendicular to the bc plane": 3.0, "at 9° from c": 3.29}, "birefringence_at_long_wavelengths": 0.368, "birefringence_at_589_nm": 0.722, "abbe_number": null, "onset_of_direct_absorption_at_1_per_μm_eV": 1.75, "onset_above_band_gap_eV": 0.06, "onset_of_direct_absorption_at_10_per_μm_eV": 1.82, "direct_absorption_at_589_nm_per_μm": 13, "efficiency_of_an_ideal_solar_cell_0.5_μm_thick_by_direct_absorption_percent": 27.0}, "ground_state": {"method": "r²SCAN", "program": "dft", "energy_above_hull_meV_per_atom": 0, "magnetic_order": "none"}, "notes_on_the_results": {"notes": ["Every transition is moved up by 0.89 eV, which makes the least direct gap 1.75 eV, as in HSE06. The band gap in HSE06 is 1.69 eV, and without phonons nothing is absorbed between the two.", "The transition across r²SCAN's least direct gap, at a point near k = (0.73, 0, 0.35), is weak: its Kane energy 2|p|²/m is 0.24 eV, as a mean over polarisations. No transition at that point up to 3.0 eV higher has a mean Kane energy of 1 eV. But absorption is strong just above that gap, so the transition across the least direct gap doesn't describe the edge.", "The polarisations' onsets lie close together: their spread, from where one reaches 1 per μm to where all do, is 0.05 eV.", "Up to 9 eV, the mean ε₂, smoothed, has peaks of 5.8 at 2.7 eV and 6.7 at 6.2 eV.", "Light of 589 nm lies above the direct gap, so the index there is the real part of a complex one, which we haven't tested and which can change fast with the wavelength. The mean index doesn't rise from 656 nm to 486, where it is 3.13 and 2.98, so it has no Abbe number.", "Sunlight (AM1.5G) offers 22.6 mA/cm² above the band gap of 1.69 eV, of which a film 500 nm thick on a mirror, with no reflection at its front, absorbs 21.0 by direct transitions. With only the radiative loss of a perfect absorber with that gap, a film's efficiency would be 27.0%. That is as uncertain as the absorption near the edge.", "The shift exceeds the gap that it corrects, so the strength of the absorption near the edge is uncertain. If p, d or f levels of W form a band edge, spin–orbit coupling mixes them, which can brighten a weak or forbidden transition, though not one that parity forbids."]}, "run_times": {"this_property": ["HSE06 single point with band energies (24 atoms, 54 k-points, bands at 4 k-points): 40 s on 16 vCPUs (AMD EPYC).", "r²SCAN single point with independent-particle optics, 2 runs (24 atoms, 120 k-points): 17 s (1 k-point for the optics, 50 empty bands) and 5.8 min (84 empty bands) on 16 vCPUs (AMD EPYC).", "Together these used 1.8 vCPU-hours."]}}